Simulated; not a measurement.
{"formula": "La3NiSn", "space_group": "P6_3/mmc", "property": "relaxed structure and formation energy", "method": {"name": "r²SCAN", "program": "dft", "known_error": "On alloys and other crystals with few anions or none in our tests, it missed measured formation enthalpies by 0.05 eV per atom and volumes by 1.5% on average. Its competing phases and elements may have used any of our builds. Put on one zero, their energies agreed within 0.13 meV per atom in nine of ten, but about one magnetic run in fifty ended in another state."}, "notes": ["A learned potential took the relaxation's first steps, and DFT finished it. No distortion of lower symmetry was looked for, except any that an order of spins or orbitals brings, so the crystal may be unstable against one.", "The values with spin–orbit coupling rest on a further run, with no atom moved. All the others leave it out.", "The hull is built from a list of measured and predicted phases of these elements, in the same method. Most of those were relaxed by a learned potential and then loosely by DFT, which in a few left the potential's cell as it was.", "In our tests the cohesive energies of 22 transition metals missed by 0.4 eV per atom on average, and a compound carries its elements' errors in proportion.", "The states at the Fermi level are averaged over about 0.1 eV.", "The formation energy is relative to double hcp La, ferromagnetic fcc Ni and grey Sn.", "Our list of phases has no other structure of this formula, so none was compared.", "r²SCAN puts grey tin, the reference for Sn, about 0.1 eV per atom too far below white tin, the metal (against the real difference in Mehl et al., arXiv:2010.07168). So a metal's formation energy can be about 0.1 eV too high for each Sn atom, as our fit to measured intermetallics also finds, with a wide scatter. That changes its energy above the hull only where elemental Sn is a competing phase."], "structure": {"cell": {"a": 7.556, "c": 5.786}, "sites": [["La", "6h", 0.8175, 0.635, 0.25], ["Ni", "2a", 0, 0, 0], ["Sn", "2c", "1/3", "2/3", 0.25]], "relaxed_in": "r²SCAN", "before_relaxation": {"source": "a calculated one from the Alexandria database", "space_group": "P6_3/mmc", "cell": {"a": 7.549, "c": 5.818}, "sites": [["La", "6h", 0.8168, 0.6336, 0.25], ["Ni", "2a", 0, 0, 0], ["Sn", "2c", "1/3", "2/3", 0.25]]}}, "values": {"formation_energy_eV_per_atom": -0.49, "energy_above_hull_meV_per_atom": 79, "cohesive_energy_eV_per_atom": 4.43, "band_gap_eV": 0.0, "states_at_fermi_level_per_eV_per_atom": 1.21, "unenhanced_sommerfeld_coefficient_mJ_per_K2_per_mol_of_atoms": 2.86, "density_g_per_cm3": 6.9, "volume_Å3_per_atom": 28.61, "magnetic_order": "none", "formation_energy_with_spin_orbit_eV_per_atom": -0.49, "band_gap_with_spin_orbit_eV": 0.0, "states_at_fermi_level_with_spin_orbit_per_eV_per_atom": 1.21, "dimensions_of_bonding": 3, "is_polar": false, "nearest_neighbours_Å": {"La–Ni": 2.79, "La–Sn": 3.5}, "neighbours": {"La": "2 Ni at 2.79 Å (62° apart), 6 La (2 at 3.42 and 4 at 3.75 Å) and 4 Sn (2 at 3.50 and 2 at 3.78 Å)", "Ni": "6 La at 2.79 Å and 2 Ni at 2.89 Å", "Sn": "12 La (6 at 3.50 and 6 at 3.78 Å) [anticuboctahedron]"}, "lowest_mixture_of_other_formulas": [{"formula": "La5NiSn2", "space_group": "Pbam", "share_of_atoms": 0.8, "formation_energy_eV_per_atom": -0.645, "structure_is_by_analogy": true}, {"formula": "LaNi", "space_group": "Cmcm", "share_of_atoms": 0.2, "formation_energy_eV_per_atom": -0.264, "structure_is_from": "the Materials Project"}], "energy_above_that_mixture_meV_per_atom": 79}, "notes_on_the_results": {"notes": ["No lower state came from starting with parallel or opposed spins."]}, "run_times": {"relaxation_and_ground_state": ["The learned potential PET-OMat, first guess at the structure, which DFT may not use (10 atoms): 7 s on 4 vCPUs (Intel Xeon).", "r²SCAN single point, 10 runs (10 atoms): from 12 s (150 k-points, light settings) to 59 s (150 k-points, spin-polarised, light settings) on 4 vCPUs (AMD EPYC), summing to 4.2 min.", "r²SCAN single point, 8 runs (spin-polarised, light settings): from 15 s (20 atoms, 75 k-points) to 37 s (20 atoms, 108 k-points) on 16 vCPUs (AMD EPYC), summing to 3.6 min.", "r²SCAN relaxation (10 atoms, 175 k-points, 5 steps): 13 s on 16 vCPUs (AMD EPYC).", "r²SCAN single point with band energies (10 atoms, 189 k-points, bands at 96 k-points): 11 s on 16 vCPUs (AMD EPYC).", "r²SCAN single point with density of states (10 atoms, 80 k-points, 640-point k-mesh for the density of states): 20 s on 4 vCPUs (AMD EPYC).", "r²SCAN+SOC single point with density of states (10 atoms, 80 k-points, 640-point k-mesh for the density of states): 32 s on 16 vCPUs (AMD EPYC).", "Together these used 91 vCPU-minutes."]}}